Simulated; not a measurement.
{"material": "amorphous SiO₂/largely crystalline HfO₂ with an oxide layer of 50% Be and 50% V, at 10.9×10¹⁴ cations/cm²", "family": "thinner and thicker dipole layers between amorphous silica and largely crystalline hafnia", "design": {"dopant": "V", "codopant": "Be", "share": 50, "cations": 12}, "added_cations_1e14_per_cm2": {"Be": 5.44, "V": 5.44}, "method": "Learned potentials made this structure. NEP89 quenched the two films, and PET-MAD relaxed them, and then, with every mass set to 25 u, melted the middle of the stack at 5000 K, held it at 3200 K for 4.5 ps, cooled it to 1400 K in 9 ps and then to 100 K, and relaxed it. r²SCAN at 500 eV (PAW, Γ point, dipole correction) then relaxed it for up to 12 steps, towards 0.12 eV/Å. Atoms tagged 0 stayed where the potentials put them, and those tagged 2 moved as one body. The undoped stacks' and crystalline oxides' values were calculated beforehand in the DFT code, with the same PAW files. A threshold shift is the vacuum step of a blank, which is the same stack with a layer of HfO₂, less this stack's. The blank's layer has as many cations as this one. What HSE06 adds to the blank is taken from a blank with eight. No cell was tested for whether bonds still join the silica to the hafnia.", "check_against_measurements": "At this dose the method failed its check. With La, Al and Y, mean shifts from the blank were 0.37 V off, where predicting no shift gives 0.29, though the three came out in the measured order. From the stack with no layer, which wasn't the check's zero, they were 0.20 V off. The measured values were interpolated or scaled from other doses, and the other elements and quantities are unchecked at this one. No measured shift was compared for Be. No measured shift was compared for V.", "limits": "There is no silicon channel, gate metal or fixed charge, and the layer was put at the interface by hand. The potentials have no explicit long-range electrostatics. PET-MAD's energies favour large dipoles more than r²SCAN's do, so it probably exaggerates differences between layers. The slab's free faces can set its gap. The melt's height is fixed by an assumed volume for each oxide, which the added thickness mostly repeats.", "note": "This is one small glass. Its step scatters from glass to glass by 0.6 to 1.2 V, depending on the layer, so only the mean of many is a prediction. A state's shares are as the DFT code divides it among the atoms, and another division would give other shares.", "zero_of_the_shifts": "The blank only adds HfO₂ to HfO₂, which should shift nothing, yet its vacuum step lies 0.41 ± 0.05 V from that of the stack with no layer, for an unknown cause. So the zero of these shifts is unsure by about that much, and those from the blank were mostly more negative than the measured ones. This layer's mean shift is negative from the blank and positive from the stack with no layer, so the calculation doesn't show which way it moves a threshold.", "threshold_shift_of_all_cells_V": {"mean": -0.042, "standard_error": 0.078, "cells": 124, "mean_from_the_stack_with_no_layer": 0.357}, "r2SCAN": {"vacuum_step_hafnia_less_silica_eV": -2.184, "slab_gap_eV": 1.923, "highest_filled_state_shares": {"O": 0.94, "Si": 0.03, "Hf": 0.0, "Be": 0.02, "V": 0.01}, "lowest_empty_state_shares": {"O": 0.25, "Si": 0.0, "Hf": 0.03, "Be": 0.0, "V": 0.73}, "threshold_shift_V": 0.329, "largest_force_left_eV_per_angstrom": 0.108, "dopants": {"Be": {"effective_coordination_number": 3.28, "oxygen_bond_angstrom": 1.582, "share_of_its_oxygens_on_Si": 0.28, "share_of_its_oxygens_on_Hf": 0.44}, "V": {"effective_coordination_number": 3.7, "oxygen_bond_angstrom": 1.717, "share_of_its_oxygens_on_Si": 0.17, "share_of_its_oxygens_on_Hf": 0.48}}, "Si_O_Si_bridges": 43, "oxygens_on_one_Si": 10, "O_O_bonds": 0}, "structure_from_the_learned_potentials": {"cell_angstrom": [10.5, 10.5, 30.0], "elements": "O O Si O O Si O Si Si O O O Si O O O O O O O O O O Si O O O O O Si Si O Si Si O O O O Si O O O O Si Si O Si Si Si O O Si Si O Si O O O Si O O O Si O Si O O Si O O O Si O O Hf O O O Hf O Hf O O O O O O Hf O O Hf O O O O O Hf O Hf O Hf O Hf O Hf Hf O Hf Hf Hf O Hf O O Hf O O Hf O Hf O Hf O O O O O O O O Hf Hf O Hf O O O O Hf O Hf O O O O O Be O O O Be O V Be O O O O O O O Be O O O V O V O Be O V V O V Be O", "tags": "101110010000011110111100011001100101111000100010100000101101001000011010121221211211122112111121122211222212222121212122112212211112111222211212111111111111111111111111111111111", "positions_angstrom": [[6.224, 6.895, 10.934], [4.267, 9.809, 8.795], [1.929, 0.943, 11.816], [6.413, 0.248, 13.371], [0.35, 1.192, 11.556], [1.011, 0.326, 6.748], [6.202, 9.382, 6.874], [6.372, 10.35, 11.794], [4.406, 6.244, 7.216], [1.91, 1.123, 5.646], [3.037, 5.492, 7.607], [6.726, 3.792, 5.187], [10.164, 8.204, 6.635], [1.179, 6.543, 9.92], [4.792, 4.355, 17.455], [1.288, 0.753, 17.981], [9.28, 0.784, 13.575], [7.624, 4.59, 7.605], [2.617, 8.866, 10.336], [5.588, 5.954, 19.217], [1.367, 4.936, 11.869], [2.595, 0.932, 10.308], [8.337, 10.475, 7.865], [10.288, 6.881, 9.176], [7.386, 8.302, 8.913], [2.001, 4.099, 9.401], [7.427, 9.133, 11.411], [5.408, 3.419, 7.468], [9.9, 5.67, 8.17], [3.464, 9.1, 11.729], [9.957, 8.176, 16.085], [10.489, 1.35, 7.453], [3.357, 1.663, 6.173], [2.112, 5.327, 10.478], [8.288, 2.269, 6.533], [8.514, 2.611, 11.676], [3.686, 5.697, 10.771], [10.183, 1.666, 15.853], [7.529, 7.816, 10.443], [9.252, 4.658, 5.683], [2.946, 2.609, 7.454], [0.332, 9.541, 6.022], [3.932, 7.69, 12.345], [2.288, 4.052, 7.782], [7.985, 3.82, 6.215], [8.599, 2.178, 9.169], [7.558, 2.396, 10.395], [4.647, 9.438, 7.254], [2.778, 10.139, 9.33], [0.233, 6.815, 6.0], [1.908, 10.267, 7.972], [6.268, 4.406, 8.458], [8.918, 1.454, 7.771], [4.84, 5.424, 5.85], [0.847, 4.421, 13.282], [10.433, 8.205, 8.249], [2.413, 10.036, 12.561], [6.607, 3.673, 9.888], [7.622, 9.087, 7.528], [9.043, 7.099, 10.316], [4.16, 0.255, 6.401], [5.475, 5.844, 8.425], [9.708, 1.873, 12.529], [4.175, 7.852, 7.007], [10.364, 5.351, 6.638], [8.543, 8.26, 6.475], [1.026, 4.237, 6.781], [4.817, 6.456, 11.714], [6.204, 1.406, 16.288], [4.233, 2.712, 5.257], [6.645, 1.11, 10.775], [5.255, 3.833, 5.872], [8.28, 6.143, 19.119], [6.703, 0.785, 24.753], [7.044, 2.792, 20.532], [6.706, 4.284, 24.763], [1.452, 0.782, 24.754], [2.316, 3.161, 16.468], [2.747, 9.525, 24.385], [8.148, 4.412, 20.909], [4.278, 4.194, 19.507], [9.473, 2.532, 22.994], [2.819, 2.662, 19.055], [3.03, 0.061, 20.304], [7.884, 8.138, 20.636], [9.144, 7.784, 24.806], [6.751, 6.031, 22.801], [6.376, 3.131, 17.149], [5.853, 6.521, 15.835], [6.748, 9.534, 22.796], [9.546, 4.558, 19.354], [10.449, 2.573, 19.348], [0.328, 6.183, 19.188], [5.516, 7.86, 21.194], [6.752, 2.541, 22.799], [2.21, 0.914, 15.44], [1.377, 5.004, 16.079], [1.5, 6.028, 22.801], [2.75, 2.528, 24.387], [6.704, 7.786, 24.755], [9.458, 7.778, 19.392], [2.666, 9.003, 16.253], [7.999, 9.531, 24.38], [4.22, 9.527, 22.994], [0.086, 0.782, 23.28], [8.0, 2.53, 24.384], [0.73, 7.116, 16.349], [8.0, 6.031, 24.386], [2.748, 6.026, 24.389], [0.085, 7.781, 23.28], [3.893, 7.778, 24.811], [1.846, 6.133, 20.556], [3.898, 4.277, 24.813], [5.648, 2.62, 19.128], [5.334, 7.779, 23.284], [2.78, 7.982, 20.525], [4.222, 6.029, 23.001], [1.561, 2.718, 20.682], [1.451, 7.778, 24.756], [0.088, 4.282, 23.284], [5.599, 4.254, 21.157], [1.423, 9.54, 20.765], [9.144, 0.779, 24.805], [9.471, 9.532, 22.988], [7.844, 5.499, 14.0], [3.892, 0.773, 24.807], [1.502, 2.538, 22.8], [3.879, 0.534, 17.503], [0.348, 4.353, 21.052], [5.893, 10.376, 20.63], [4.626, 6.44, 17.445], [5.339, 4.281, 23.288], [6.027, 4.004, 15.219], [4.434, 9.197, 19.945], [9.279, 8.333, 17.537], [4.224, 2.531, 23.0], [1.498, 9.529, 22.797], [9.147, 4.28, 24.807], [5.333, 0.779, 23.281], [7.983, 3.353, 18.567], [6.895, 6.223, 20.648], [1.455, 4.281, 24.762], [0.546, 0.922, 21.173], [9.472, 6.031, 22.997], [8.196, 3.174, 16.041], [0.298, 7.75, 21.147], [9.166, 6.176, 14.389], [4.546, 8.447, 18.064], [2.123, 4.198, 14.298], [4.848, 9.901, 11.48], [4.098, 9.515, 16.805], [10.246, 9.73, 19.56], [6.482, 0.094, 15.177], [6.782, 9.184, 21.216], [2.856, 4.308, 21.014], [8.944, 1.03, 17.976], [8.044, 10.152, 15.544], [0.12, 9.603, 15.537], [10.403, 3.153, 13.248], [2.973, 6.262, 16.257], [0.104, 5.457, 14.335], [1.622, 10.003, 15.734], [2.462, 2.081, 12.836], [3.042, 5.768, 18.922], [5.232, 5.571, 13.008], [9.438, 2.605, 16.941], [10.356, 4.201, 17.275], [9.658, 0.918, 19.485], [5.317, 9.517, 15.712], [9.49, 0.238, 14.986], [8.38, 1.176, 20.553], [6.237, 5.464, 14.496], [2.587, 1.605, 17.528], [4.318, 2.292, 14.676], [2.76, 2.352, 14.604], [2.179, 7.6, 16.272], [9.044, 7.522, 14.981]]}, "structure_after_r2SCAN": {"cell_angstrom": [10.5, 10.5, 30.0], "elements": "O O Si O O Si O Si Si O O O Si O O O O O O O O O O Si O O O O O Si Si O Si Si O O O O Si O O O O Si Si O Si Si Si O O Si Si O Si O O O Si O O O Si O Si O O Si O O O Si O O Hf O O O Hf O Hf O O O O O O Hf O O Hf O O O O O Hf O Hf O Hf O Hf O Hf Hf O Hf Hf Hf O Hf O O Hf O O Hf O Hf O Hf O O O O O O O O Hf Hf O Hf O O O O Hf O Hf O O O O O Be O O O Be O V Be O O O O O O O Be O O O V O V O Be O V V O V Be O", "tags": "101110010000011110111100011001100101111000100010100000101101001000011010121221211211122112111121122211222212222121212122112212211112111222211212111111111111111111111111111111111", "positions_angstrom": [[6.229, 6.939, 10.891], [4.267, 9.809, 8.795], [1.976, 1.002, 11.761], [6.678, 0.343, 13.275], [0.422, 1.312, 11.435], [1.011, 0.326, 6.748], [6.202, 9.382, 6.874], [6.44, 10.371, 11.74], [4.406, 6.244, 7.216], [1.91, 1.123, 5.646], [3.037, 5.492, 7.607], [6.726, 3.792, 5.187], [10.164, 8.204, 6.635], [1.231, 6.596, 9.829], [5.305, 4.544, 17.202], [1.774, 0.932, 17.894], [9.498, 0.882, 13.51], [7.624, 4.59, 7.605], [2.628, 8.903, 10.352], [6.122, 6.129, 18.943], [1.391, 5.04, 11.764], [2.675, 0.96, 10.279], [8.337, 10.475, 7.865], [10.288, 6.881, 9.176], [7.386, 8.302, 8.913], [2.015, 4.1, 9.394], [7.472, 9.143, 11.384], [5.408, 3.419, 7.468], [9.9, 5.67, 8.17], [3.488, 9.142, 11.734], [10.381, 8.365, 15.827], [10.489, 1.35, 7.453], [3.357, 1.663, 6.173], [2.154, 5.385, 10.39], [8.288, 2.269, 6.533], [8.506, 2.623, 11.658], [3.722, 5.746, 10.693], [10.72, 1.85, 15.66], [7.559, 7.819, 10.43], [9.252, 4.658, 5.683], [2.946, 2.609, 7.454], [0.332, 9.541, 6.022], [3.938, 7.709, 12.324], [2.288, 4.052, 7.782], [7.985, 3.82, 6.215], [8.599, 2.178, 9.169], [7.554, 2.412, 10.374], [4.647, 9.438, 7.254], [2.787, 10.153, 9.318], [0.233, 6.815, 6.0], [1.908, 10.267, 7.972], [6.268, 4.406, 8.458], [8.918, 1.454, 7.771], [4.84, 5.424, 5.85], [0.905, 4.529, 13.171], [10.433, 8.205, 8.249], [2.426, 10.097, 12.55], [6.602, 3.687, 9.89], [7.622, 9.087, 7.528], [9.061, 7.089, 10.318], [4.16, 0.255, 6.401], [5.475, 5.844, 8.425], [9.79, 1.976, 12.431], [4.175, 7.852, 7.007], [10.364, 5.351, 6.638], [8.543, 8.26, 6.475], [1.026, 4.237, 6.781], [4.831, 6.497, 11.651], [6.466, 1.609, 16.008], [4.233, 2.712, 5.257], [6.65, 1.107, 10.695], [5.255, 3.833, 5.872], [8.825, 6.313, 18.878], [7.304, 0.965, 24.483], [7.596, 2.943, 20.255], [7.307, 4.464, 24.493], [2.053, 0.963, 24.484], [2.751, 3.348, 16.253], [3.348, 9.705, 24.115], [8.698, 4.56, 20.653], [4.826, 4.364, 19.262], [10.074, 2.712, 22.724], [3.353, 2.858, 18.775], [3.604, 0.274, 20.141], [8.439, 8.318, 20.385], [9.746, 7.964, 24.536], [7.352, 6.211, 22.531], [6.853, 3.29, 16.889], [6.184, 6.712, 15.517], [7.349, 9.714, 22.526], [10.082, 4.732, 19.116], [10.976, 2.764, 19.112], [0.88, 6.355, 18.909], [6.08, 8.061, 20.921], [7.353, 2.721, 22.529], [2.748, 1.067, 15.364], [1.735, 5.202, 15.869], [2.101, 6.209, 22.531], [3.351, 2.708, 24.117], [7.305, 7.966, 24.485], [10.002, 7.947, 19.15], [3.112, 9.138, 16.015], [8.6, 9.711, 24.11], [4.821, 9.707, 22.724], [0.687, 0.962, 23.01], [8.601, 2.71, 24.114], [1.152, 7.297, 16.008], [8.601, 6.211, 24.116], [3.35, 6.206, 24.119], [0.686, 7.961, 23.01], [4.494, 7.958, 24.542], [2.391, 6.308, 20.299], [4.499, 4.457, 24.543], [6.166, 2.786, 18.874], [5.935, 7.959, 23.014], [3.343, 8.173, 20.267], [4.823, 6.209, 22.731], [2.126, 2.889, 20.403], [2.053, 7.958, 24.486], [0.69, 4.462, 23.014], [6.167, 4.439, 20.891], [1.989, 9.722, 20.5], [9.745, 0.959, 24.535], [10.072, 9.713, 22.718], [8.072, 5.893, 13.569], [4.493, 0.953, 24.537], [2.103, 2.718, 22.53], [4.327, 0.623, 17.38], [0.922, 4.548, 20.789], [6.468, 10.584, 20.389], [5.057, 6.608, 17.204], [5.94, 4.461, 23.018], [6.552, 4.181, 14.987], [4.982, 9.416, 19.71], [9.78, 8.507, 17.31], [4.826, 2.711, 22.73], [2.099, 9.709, 22.528], [9.749, 4.46, 24.537], [5.935, 0.959, 23.012], [8.502, 3.509, 18.313], [7.428, 6.39, 20.367], [2.056, 4.461, 24.492], [1.107, 1.101, 20.907], [10.073, 6.211, 22.727], [8.65, 3.221, 15.78], [0.877, 7.917, 20.886], [9.396, 6.432, 14.152], [4.998, 8.592, 17.861], [2.26, 4.317, 14.096], [4.889, 9.934, 11.559], [4.529, 9.633, 16.634], [10.777, 9.889, 19.334], [6.88, 0.22, 15.048], [7.346, 9.365, 20.95], [3.417, 4.475, 20.767], [9.467, 1.192, 17.76], [8.442, 10.348, 15.523], [0.562, 9.794, 15.311], [10.454, 3.282, 13.123], [3.378, 6.394, 16.052], [0.247, 5.586, 14.226], [2.09, 10.158, 15.474], [2.532, 2.128, 12.779], [3.578, 5.947, 18.689], [5.294, 5.594, 12.918], [9.906, 2.758, 16.731], [10.764, 4.387, 17.046], [10.223, 1.088, 19.253], [5.767, 9.615, 15.599], [9.862, 0.377, 14.878], [8.95, 1.35, 20.329], [6.531, 5.632, 14.214], [3.057, 1.725, 17.29], [4.614, 2.683, 14.283], [3.065, 2.57, 14.437], [2.616, 7.738, 15.986], [9.388, 7.777, 14.757]]}, "run_times": ["melt and quench of 2 cells with the learned potential PET-MAD, 64 runs (177 atoms): 2,160 to 5,797 s each on 4 vCPUs (AMD EPYC, Intel Xeon).", "r²SCAN relaxation, 128 runs (177 atoms): 133 to 955 s each on 16 vCPUs (AMD EPYC, Intel Xeon).", "HSE06 single point, 4 runs (177 atoms): 702 to 1,275 s each on 16 vCPUs (AMD EPYC, Intel Xeon)."]}